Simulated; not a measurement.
{"formula": "CdCr2O4", "space_group": "Fd-3m", "property": "relaxed structure and ground state", "method": {"name": "RPBE", "program": "dft", "in_general": "The crystal is relaxed with density functional theory in a plane-wave PAW code, using RPBE, a GGA functional, with spin. DFT starts from a learned potential's guess (PET-MAD or PET-OMat) where that lies near the starting structure, and from the starting structure too where the guess goes far. A few collinear magnetic orders are tried wherever a moment survives, and the relaxation keeps the starting symmetry unless such an order lowers it. All this is at 0 K, for perfectly ordered crystals, without zero-point energy, spin–orbit coupling, a Hubbard U or long-range dispersion forces."}, "values": {"volume_Å3_per_atom": 12.01, "density_g_per_cm3": 5.54, "formation_energy_eV_per_atom": -1.614, "band_gap_eV": 1.43, "least_direct_gap_eV": 1.56, "magnetic_order": "antiferromagnetic", "net_spin_moment_μB_per_formula_unit": 0.0, "largest_atomic_spin_moment_μB": 2.43}, "structure": {"origin_choice": 2, "cell": {"a": 8.761}, "sites": [["Cd", "8a", 0.125, 0.125, 0.125], ["Cr", "16d", 0.5, 0.5, 0.5], ["O", "32e", 0.2689, 0.2689, 0.2689]], "relaxed_in": "RPBE", "starting_structure": "a measured one from the Crystallography Open Database", "before_relaxation": {"space_group": "Fd-3m", "origin_choice": 2, "cell": {"a": 8.596}, "sites": [["Cd", "8a", 0.125, 0.125, 0.125], ["Cr", "16d", 0.5, 0.5, 0.5], ["O", "32e", 0.2646, 0.2646, 0.2646]]}}, "measured": ["Measured at an unlisted temperature: a = 8.596 Å (Raccah et al., Journal of Applied Physics, 1966; COD 9012052). The relaxed volume is 5.9% larger. In the measured cell, the relaxed fractional coordinates put every atom within 0.07 Å of its measured place. One Cd atom's 4 nearest O in the measured crystal lie at a mean of 2.08 Å, and in the relaxed one the same atoms lie at a mean of 2.18 Å. Either the calculation or the measurement may be at fault, since published coordinates are often much less sure than the cell."], "notes_on_the_results": {"notes": ["Relaxed CdCr₂O₄: space group Fd-3m, 14 atoms in the primitive cell, 12.01 Å³ per atom, 5.54 g/cm³", "Neighbours: Cd has 4 O at 2.18 Å [CdO₄ tetrahedron]. Cr has 6 O at 2.04 Å [CrO₆ octahedron, angles 80 to 100°]. O has 3 Cr at 2.04 Å and 1 Cd at 2.18 Å. The shortest Cr–Cr distance is 3.10 Å, Cd–Cr 3.63 Å and Cd–Cd 3.79 Å.", "Formation energy: −1.614 eV per atom, from hcp Cd (space group P6_3/mmc), antiferromagnetic bcc Cr (space group Im-3m) and O₂ molecules.", "Magnetism: antiferromagnetic, with no net moment. Spins are opposed in 2/3 of the Cr–Cr pairs at 3.10 Å. The spins form (210) layers 1.0 Å apart, two up and two down. The moments within atomic spheres, whose radii are about 0.4 of each atom's shortest bond and so grow with it, are Cr ±2.43 μB.", "This is the lowest state found from six collinear starts. On the structure relaxed from parallel spins, rougher runs with fewer k-points give the states these energies in meV per Cr, by the share of Cr–Cr pairs that are opposed: this order (2/3 at 3.10 Å and 1/3 at 5.37 Å), −3.7; 1/3 at 3.10 Å and 2/3 at 5.37 Å, −2.4; half at 3.10 Å and half at 5.37 Å, −0.2; 2/3 at 3.10 Å and 2/3 at 5.37 Å, −0.2; parallel, 0. With each relaxed and with the full k-points, this state lies 5.7 meV per Cr below parallel spins. The list leaves out the state without moments, which lies at +1722.", "This order strains the crystal by up to 0.4% and shifts atoms by up to 0.01 Å, which is averaged out in the structure above.", "Band gap (RPBE): 1.43 eV, indirect. The least direct gap is 1.56 eV. That is in the zone of the magnetic cell, which is twice as large as the crystal's primitive cell and folds its bands."]}, "run_times": {"this_calculation": ["RPBE single point, 9 runs: from 3 s (14 atoms, 4×4×4 k-mesh, light settings) to 65 s (28 atoms, 108 k-points, spin-polarised) on 4 vCPUs (Intel Xeon), summing to 2.9 min.", "RPBE relaxation, 2 runs (14 atoms, 4×4×4 k-mesh, spin-polarised): 24 s (4 steps) and 45 s (5 steps) on 4 vCPUs.", "RPBE relaxation (28 atoms, 36 k-points, spin-polarised, 5 steps): 29 s on 16 vCPUs (AMD EPYC).", "RPBE single point with band energies, 2 runs (28 atoms, 108 k-points, spin-polarised): 26 s (bands at 13 k-points) and 36 s (bands at 42 k-points) on 16 vCPUs (AMD EPYC).", "Together these used 41 vCPU-minutes."]}}